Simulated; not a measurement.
{"formula": "Ag2MoI4O14", "space_group": "C2/c", "property": "relaxed structure and ground state", "method": {"name": "r²SCAN", "program": "dft", "spin_orbit_shift_from": {"band gap": "r²SCAN+SOC", "formation energy": "r²SCAN+SOC"}, "in_general": "The crystal is relaxed with density functional theory in a plane-wave PAW code, using r²SCAN, a meta-GGA functional, with spin. DFT starts from a learned potential's guess (PET-MAD or PET-OMat) where that lies near the starting structure, and from the starting structure too where the guess goes far. A few collinear magnetic orders are tried wherever a moment survives, and the relaxation keeps the starting symmetry unless such an order lowers it. All this is at 0 K, for perfectly ordered crystals, without zero-point energy, spin–orbit coupling, a Hubbard U or long-range dispersion forces."}, "values": {"volume_Å3_per_atom": 14.76, "density_g_per_cm3": 5.59, "formation_energy_eV_per_atom": -0.626, "cohesive_energy_eV_per_atom": 3.3, "band_gap_eV": 2.12, "least_direct_gap_eV": 2.23, "formation_energy_with_spin_orbit_eV_per_atom": -0.613, "band_gap_with_spin_orbit_eV": 2.07, "magnetic_order": "none"}, "structure": {"cell": {"a": 12.571, "b": 5.702, "c": 17.516, "beta": 99.07}, "sites": [["Ag", "8f", 0.1747, -0.0014, 0.4615], ["Mo", "4e", 0, 0.9264, 0.25], ["I", "8f", 0.0435, 0.4134, 0.5886], ["I", "8f", 0.2125, 0.5048, 0.8265], ["O", "8f", 0.0128, 0.151, 0.8592], ["O", "8f", 0.0493, 0.3062, 0.9976], ["O", "8f", 0.1093, 0.1107, 0.2552], ["O", "8f", 0.1146, 0.3707, 0.7491], ["O", "8f", 0.1224, 0.3899, 0.3907], ["O", "8f", 0.1619, 0.2553, 0.5681], ["O", "8f", 0.2362, 0.2547, 0.1213]], "relaxed_in": "r²SCAN", "starting_structure": "a measured one from the Crystallography Open Database", "before_relaxation": {"space_group": "C2/c", "cell": {"a": 12.629, "b": 5.703, "c": 17.521, "beta": 99.78}, "sites": [["Ag", "8f", 0.1768, 0.0036, 0.461], ["Mo", "4e", 0, 0.9341, 0.25], ["I", "8f", 0.0413, 0.3962, 0.5886], ["I", "8f", 0.213, 0.4908, 0.8254], ["O", "8f", 0.0134, 0.1367, 0.8604], ["O", "8f", 0.0485, 0.3008, 0.9992], ["O", "8f", 0.1087, 0.1181, 0.2569], ["O", "8f", 0.1119, 0.3606, 0.7482], ["O", "8f", 0.127, 0.4086, 0.3911], ["O", "8f", 0.1612, 0.2468, 0.571], ["O", "8f", 0.2321, 0.2707, 0.1258]]}}, "measured": ["Measured at an unlisted temperature: a = 12.629 Å, b = 5.703 Å, c = 17.521 Å and β = 99.78° (Sun et al., Dalton Transactions, 2009; COD 7024506). The relaxed volume is 0.3% smaller. In the measured cell, the relaxed fractional coordinates put every atom within 0.14 Å of its measured place."], "notes_on_the_results": {"notes": ["Relaxed Ag₂MoI₄O₁₄: space group C2/c, 42 atoms in the primitive cell, 14.76 Å³ per atom, 5.59 g/cm³", "Neighbours: Ag has 6 O at 2.40 to 2.63 Å [distorted AgO₆ trigonal prism; 1 more O at 3.14 Å]. Mo has 6 O (2 at 1.72, 2 at 1.94 and 2 at 2.23 Å, the nearest two 105° apart) [MoO₆ octahedron, uneven bonds, angles 77 to 105°]. I1 has 5 O (3 at 1.82 to 1.94 and 2 at 2.27 to 2.44 Å). I2 has 3 O (1 at 1.80, 1 at 1.82 and 1 at 1.85 Å) [IO₃ trigonal pyramid]. O1 has 1 Mo at 1.94 Å, 1 I at 1.94 Å (Mo–O–I 131°) and 1 Ag at 2.63 Å. O2 and O5 have 2 I (1 at 1.82 to 1.86 and 1 at 2.27 to 2.44 Å) and 1 Ag at 2.49 to 2.59 Å. O3 has 1 Mo at 1.72 Å. O4 has 1 I at 1.85 Å and 1 Mo at 2.23 Å (I–O–Mo 132°). O6 has 1 I at 1.82 Å and 2 Ag at 2.40 and 2.61 Å. O7 has 1 I at 1.80 Å and 1 Ag at 2.41 Å (I–O–Ag 128°). The shortest Ag–Ag distance is 3.55 Å.", "Formation energy: −0.626 eV per atom, from fcc Ag (space group Fm-3m), bcc Mo (space group Im-3m), solid I₂ (space group Cmce) and O₂ molecules.", "Magnetism: no moments survive from a start with parallel spins.", "Band gap (r²SCAN): 2.12 eV, indirect, from the zone-boundary point k = (1, 0, 0) to a point near k = (0.07, 0.46, −0.01). The least direct gap is 2.23 eV, at a point near k = (0.78, 0.03, −0.05). Here k is in the reciprocal axes of the conventional cell.", "Band gap in r²SCAN, with spin–orbit coupling: 2.07 eV, against 2.12 eV without it. With it the least direct gap is 2.16 eV.", "In r²SCAN the coupling raises the formation energy by 0.013 eV per atom, to −0.613."]}, "run_times": {"this_calculation": ["The learned potential PET-MAD, first guess at the structure, which DFT may not use (42 atoms): 20 s on 4 vCPUs (AMD EPYC).", "r²SCAN single point (42 atoms, 15 k-points, spin-polarised): 11 s on 16 vCPUs (AMD EPYC).", "r²SCAN single point (42 atoms, 12 k-points): 28 s on 4 vCPUs (Intel Xeon).", "r²SCAN relaxation, 2 runs (42 atoms): 22 s (80 k-points, 2 steps) and 26 s (15 k-points, 12 steps) on 16 vCPUs (AMD EPYC).", "r²SCAN single point with band energies, 3 runs (42 atoms, 15 k-points): from 11 s (bands at 10 k-points) to 1.9 min (bands at 64 k-points) on 16 vCPUs, summing to 2.3 min.", "r²SCAN+SOC single point with band energies (42 atoms, 12 k-points, bands at 12 k-points): 33 s on 16 vCPUs (AMD EPYC).", "Together these used 65 vCPU-minutes."]}}